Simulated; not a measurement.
{"formula": "SrCaGe", "space_group": "Pnma", "property": "large polarons", "method": {"name": "r²SCAN, by Fröhlich's model and Feynman's solution of it, from the band masses, the Born charges and the vibrations at Γ", "program": "dft", "known_error": "In our tests on six simple semiconductors and halides, the electrons' coupling lay within 20% of the value that follows from measurements in five (listed by Devreese, arXiv:cond-mat/0004497) and was half of it in CuCl (whose measured phonon we took from memory), and holes, edges of d or f bands and compounds of Pb, Bi or Po weren't tested."}, "notes": ["Masses are in electron masses, at the polar phonons' energy from each band edge, and α is the Fröhlich coupling. The model leaves out short-range forces, which can trap a carrier whatever its α.", "Here k is in the reciprocal vectors of the cell that is given."], "caution": "Some of these results are doubtful; see the notes after them.", "values": {"electron_frohlich_coupling": 0.613, "electron_polaron_binding_meV": 12, "electron_polaron_mass_m_e": 0.31, "hole_frohlich_coupling": 0.864, "hole_polaron_binding_meV": 17, "hole_polaron_mass_m_e": 0.67, "mean_longitudinal_polar_phonon_meV": 20}, "structure": {"cell": {"a": 8.123, "b": 4.95, "c": 9.11}, "sites": [["Sr", "4c", 0.0216, 0.25, 0.1789], ["Ca", "4c", 0.1474, 0.25, 0.5748], ["Ge", "4c", 0.2681, 0.25, 0.8953]], "relaxed_in": "r²SCAN", "starting_structure": "a measured one from the Crystallography Open Database"}, "ground_state": {"method": "r²SCAN", "program": "dft", "energy_above_hull_meV_per_atom": 0, "magnetic_order": "none"}, "notes_on_the_results": {"notes": ["ε∞ is 12.40 and ε₀ is 24.4, and 1/ε∞ − 1/ε₀, as a mean over directions, is 0.0396. The longitudinal polar modes that screen most lie between 15 and 26 meV.", "Electrons, at Γ: the conductivity mass is 0.27, and α uses ⟨√m⟩² = 0.35. Summed over the polar modes, α is 0.61, and with a mean phonon of 20 meV the length √(ħ/2mω) is 23.5 Å. The polaron is bound by 12.2 meV, and its mass is 0.31. With the band's anisotropy, the coupling adds to the polaron's mass, to first order, as α = 0.82 would in a round band. By direction and band, the masses run from about 0.12 to 0.94 or more, so one mass stands for them only roughly.", "Holes, at a point near k = (0, 0.05, 0): the conductivity mass is 0.54, and α uses ⟨√m⟩² = 0.69. Summed over the polar modes, α is 0.86, and with a mean phonon of 20 meV the length √(ħ/2mω) is 16.7 Å. The polaron is bound by 17.3 meV, and its mass is 0.67. With the band's anisotropy, the coupling adds to the polaron's mass, to first order, as α = 1.28 would in a round band. By direction and band, the masses run from about 0.18 to 6.1 or more, so one mass stands for them only roughly.", "Each band within 0.12 eV of an edge is calculated out to 0.4 Å⁻¹ from it, and interpolated smoothly between the calculated directions. The conductivity mass is from the carriers' mean squared speed in those bands, by Boltzmann's weights. Their kT is set to two fifths of the phonons' energy, so that a parabolic band's current would be carried at that energy.", "For the coupling and the range of masses, a band is taken as a parabola in each direction, which understates α and the polaron's mass where it flattens further out. Where it doesn't reach the phonons' energy, the parabola is fitted where it comes nearest to that, and is rough. In the coupling, a split-off band counts by its Boltzmann factor at 300 K, or is left out if it's over 0.04 eV away and flat in some direction. A polaron's mass is the conductivity mass times the factor that Feynman's whole solution gives for the ellipsoid that best fits its band.", "With so narrow a calculated gap, ε∞ and a light band's mass can be far off, and the polarons' values with them.", "The remaining notes are on the crystal's structure and ground state.", "At its size, the gap in r²SCAN is typically 20 to 40% too narrow, by our tests, and can be under half the real one."]}, "run_times": {"this_property": ["r²SCAN DFPT Γ-point phonons, permittivity and Born charges with their ground state (12 atoms, 108 k-points, 500-point k-mesh for the density and further k-points of its own for the field's response): 3.7 min on 16 vCPUs (AMD EPYC).", "r²SCAN single point with band energies, 2 runs (12 atoms, 60 k-points): 9 s (bands at 56 k-points) and 15 s (bands at 99 k-points) on 16 vCPUs (AMD EPYC).", "r²SCAN single point with band energies, 2 runs (12 atoms, 60 k-points): 11 s (bands at 1 k-point) and 50 s (bands at 169 k-points) on 4 vCPUs.", "Together these used 70 vCPU-minutes."]}}